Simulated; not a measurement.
{"step": "CH3CH2I* → C2H5* + I*", "covered_by": "F*, 12 in the cell, or 11.8 a nm²", "face": "Ru(0001)", "about": "Part of a network of reactions for the thermal atomic layer deposition of Ru on itself. The slab was cut from the crystal at rev-vdW-DF2's lattice (a = 2.711, c = 4.276 Å), and is 6.4 Å thick, with its lowest 50% of atoms held. In rev-vdW-DF2's tests of this slab with Cl, CO and an adatom, a finer k-mesh than the energies' moved an energy of adsorption by up to 0.01 eV (0.5%), a wider cell (where the site was the same) by 0.01 eV (0.6%), and more held layers by 0.07 eV (3.3%), where the percentages are of those energies' mean size.", "method": "Plane-wave PAW DFT in our DFT code. rev-vdW-DF2 made the structures and vibrations, from starts that learned potentials proposed, and r²SCAN+rVV10, optB88-vdW and RPBE are single points on those structures. optB88-vdW is close kin to rev-vdW-DF2, so their agreement shows little. RPBE has no dispersion, so it binds large fragments too weakly, to the slab and to each other. A star marks what is adsorbed. Energies are electronic, with no zero-point energy unless they say so. PET-MAD ran with D3 dispersion. The slab is Ru64, with its lowest 32 atoms held, in a cell of 1.02 nm² by 25 Å, with a dipole correction. Its k-mesh is 2×2 shifted for structures and 3×3 shifted for energies, which are extrapolated from a Gaussian smearing of 0.2 eV. Each energy had a search for lower electronic states. rev-vdW-DF2's also tested for a magnet, and the other methods have spin only where it found one. In a bond or a structure the slab's atoms are marked (s) and the layer's (l), and z is from the slab's highest atom under the layer alone. Atoms count as bonded within 1.22 times the sum of their covalent radii plus 0.1 Å, and hollows of different stacking aren't told apart. Wavenumbers are with the slab held still, so by the reduced mass the stretch of a bond to one of its atoms is too low, by up to about half where that atom is much the lighter. The layer is held still too, so the stretch of a heavy atom's bond to one of its light atoms can be several times too low. The layer's copies are spectators, and whatever the equation names is added to them. Every structure has that same count, which stay whole on the slab but are arranged anew, and its energy is taken against the layer alone, as its own search arranged it, which needn't be the lowest way. What is added can squeeze the spectators into the rest of a small cell, which can cost more than on a wide face at this coverage. Only a metal atom that is added, bare or in a complex, may bond to spectators, and not if one of its ligands is their like. Any other bond to one counts as another species, and so as another step. Whether such a layer would form, or last at a process's temperature, isn't tested here. Each reactant and product is at its lowest found, in a cell of its own with the whole layer.", "the_layer_alone_in_rev-vdW-DF2": {"copies_by_their_bonds": {"F to 3 Ru": 8, "F to 1 Ru": 4}}, "search": "The learned potential PET-MAD began 18 scans and 40 guesses with the bonds half made, tried tops in 112 further arrangements of the spectators, and refined the lowest. Another search began from a low pose of CH3CH2I* that DFT had relaxed, and DFT also tried pulling that apart. DFT tried only the lowest few paths, and a lower one may exist. Moves between sites, of the spectators too, are taken to be faster than the step.", "known_errors": ["Against 15 barriers of small molecules on Ru, Rh, Ir and NiAl, derived from measurements (three are those of functionals that match molecular beams, one of them RPBE), the mean absolute error was 0.41 eV (46% of the mean size) in rev-vdW-DF2, 0.50 (55%) in r²SCAN+rVV10, 0.35 (39%) in optB88-vdW and 0.16 (18%) in RPBE. On average rev-vdW-DF2 put the 7 from the gas 0.56 eV (77%) too low, the 5 splittings on the surface 0.29 eV (31%) too low and the 3 recombinations 0.28 eV (22%) too high. In rev-vdW-DF2, 29 differences between them of over 0.2 eV (0.87 on average) were 58% off, and 86% had the right sign. So rev-vdW-DF2 missed our pass mark (0.2 eV and 25%, with differences under 50% off and 85% right in sign). RPBE met it. Trends between faces are barely tested. No measured case had a halogen, a precursor or a large ligand, or was on Mo or a silicide.", "That check is of clean faces. Among spectators only two values were checked, water's binding among O on Ru and CO's barrier to burning among O on Rh (with 0.44 of a layer, against the measured 0.5), and the mean absolute error was 0.18 eV (20% of the mean size) in rev-vdW-DF2, 0.33 (37%) in r²SCAN+rVV10, 0.18 (21%) in optB88-vdW and 0.27 (30%) in RPBE. These are too few for a pass.", "A lower arrangement may exist. A fragment that is no step's reactant has seldom had such a start.", "Of 161 random states and tops on covered faces, a search twice as long from another seed found one lower by over 0.1 eV for 29 (18%), by 1.12 eV at most, and only a higher one for 25. It found one for 1 of the 2 that had none.", "In 14 random cases with no spin in the narrower cells, VASP's r²SCAN+rVV10 gave the saddles' heights over their two ends within 0.008 eV of this program's on average (1.0% of their mean size), and 0.04 eV at worst."], "outcome": "On the lowest proposed path DFT couldn't converge this step's saddle, so the barrier is only an estimate, which may be too high or too low. The top is no stationary point: DFT relaxed it with its reacting coordinates held where PET-MAD's path was highest, and with springs on any other bond within the adsorbate that was about to part. ", "top_above_the_reactants_eV": {"clean": {"rev-vdW-DF2": 0.1, "r²SCAN+rVV10": 0.13, "optB88-vdW": 0.11, "RPBE": 0.16}}, "top_above_the_free_molecule_eV": {"clean": {"rev-vdW-DF2": -1.33, "r²SCAN+rVV10": -1.51, "optB88-vdW": -1.28, "RPBE": -0.28}}, "top_above_the_products_eV": {"clean": {"rev-vdW-DF2": 1.74, "r²SCAN+rVV10": 1.97, "optB88-vdW": 1.63, "RPBE": 1.49}}, "reaction_energy_eV": {"covered": {"rev-vdW-DF2": 0.31, "r²SCAN+rVV10": 0.14, "optB88-vdW": 0.52, "RPBE": 1.08, "range": "0.94 eV, 183% of their mean size (0.38 eV without RPBE)", "signs": "agree"}, "clean": {"rev-vdW-DF2": -1.63, "r²SCAN+rVV10": -1.84, "optB88-vdW": -1.51, "RPBE": -1.32}}, "in_rev-vdW-DF2": {"apart": {"CH3CH2I*": "I to 1 Ru", "C2H5*": "C to 3 Ru; H to 1 Ru (×2)", "I*": "I to 3 Ru"}, "at_the_top": {"bonds_to_the_slab_Å": {"I8–Ru(s)": [2.66, 2.74, 2.76]}, "own_bonds_Å": {"C1–H2": 1.11, "C1–H3": 1.1, "C1–H4": 1.1, "C1–C5": 1.46, "C5–H6": 1.09, "C5–H7": 1.1}, "bader_charge_e": 0.57, "bader_charges_e": {"C1": 0.01, "H2": 0.08, "H3": 0.13, "H4": 0.02, "C5": -0.07, "H6": 0.15, "H7": 0.08, "I8": 0.17}, "work_function_eV": {"the_layer_alone": 7.5, "with_it": 5.84}, "wavenumbers_cm-1": "210i 71 83 101 125 126 158 204 225 557 785 824 971 1084 1176 1309 1368 1410 1437 2859 2962 2981 3049 3112", "to_the_nearest_spectators_Å": ["H3–F(l) 2.30", "H6–F(l) 2.34", "H7–F(l) 2.76"], "structure_Å": "C1 0.00 0.00 3.87; H2 -0.01 0.99 4.39; H3 1.01 -0.08 3.44; H4 -0.19 -0.79 4.60; C5 -1.02 0.12 2.83; H6 -2.07 -0.17 2.97; H7 -0.88 0.94 2.12; I8 -0.84 -2.61 2.20; Ru(s) 0.52 -3.47 -0.02; Ru(s) -0.84 -1.09 0.02; Ru(s) -2.22 -3.46 -0.03; F(l) 1.70 1.20 1.65; F(l) -3.43 1.21 1.65; F(l) -2.09 3.39 1.70"}}, "run_times": ["a search for a fragment's layers with the learned potential PET-MAD (88 atoms): 1,569 s on 16 vCPUs (AMD EPYC).", "anneals by molecular dynamics, and relaxations with a learned potential, and not DFT (76 atoms): 120 s on one shared H100.", "relaxations with a learned potential, and not DFT (76 atoms): 2 s on one shared H100.", "rev-vdW-DF2 relaxation of a slab in our DFT code, 4 runs (76 atoms): 44 to 110 s each on 16 vCPUs (AMD EPYC).", "rev-vdW-DF2 single point on a slab in our DFT code, with a search for lower electronic states, 4 runs (76 to 84 atoms): 115 to 506 s each on 16 vCPUs (AMD EPYC, Intel Xeon).", "a search for a fragment's poses with the learned potential PET-MAD (72 atoms): 176 s on 16 vCPUs (AMD EPYC).", "a search for a step's saddles with the learned potential PET-MAD, 3 runs (72 to 84 atoms): 1,804 to 4,062 s each on 16 vCPUs (AMD EPYC, Intel Xeon).", "a search for a fragment's poses among spectators with the learned potential PET-MAD (84 atoms): 421 s on 16 vCPUs (AMD EPYC).", "rev-vdW-DF2 search for a saddle and its ends in our DFT code, with the learned potential PET-MAD choosing the steps, 3 runs (84 atoms): 1,062 to 13,173 s each on 16 vCPUs (Intel Xeon).", "r²SCAN+rVV10 single point on a slab in our DFT code, with a search for lower electronic states, 2 runs (76 to 84 atoms): 130 to 211 s each on 16 vCPUs (AMD EPYC).", "optB88-vdW single point on a slab in our DFT code, with a search for lower electronic states, 2 runs (76 to 84 atoms): 162 to 167 s each on 16 vCPUs (Intel Xeon).", "RPBE single point on a slab in our DFT code, with a search for lower electronic states, 2 runs (76 to 84 atoms): 50 to 51 s each on 16 vCPUs (AMD EPYC).", "rev-vdW-DF2 force constants of an adsorbate by finite differences in our DFT code, 2 runs (84 atoms): 389 to 549 s each on 16 vCPUs (AMD EPYC, Intel Xeon)."]}